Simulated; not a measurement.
{"formula": "Ni4PtZn5", "space_group": "P4/mmm", "property": "orbital make-up of the electronic states", "method": {"name": "r²SCAN, with Löwdin's projections of the states", "program": "our DFT code", "known_error": "In our tests on 61 crystals, our DFT code and VASP agreed within 0.05 eV on a centre and 1 point on a share nine times in ten, but another choice of orbitals often changes a share by 10 to 60% of itself, and typically moves a centre by 0.1 eV, or by 0.3 for an early metal's d and 0.7 for a metal's p."}, "notes": ["Our DFT code projects the states on free atoms' orbitals, made orthogonal by Löwdin's method, and our own script averages over energy, so counts and shares are approximate.", "A shell's centre is the mean energy of the middle 80% of its filled states, over all its element's atoms, and its marks are the means around their 10% and 90% points. Its count includes its share of the bonds, so a formally empty shell has one too.", "In our tests against measurement (in arXiv:1505.05245 and arXiv:2007.11150), r²SCAN put the d states of Zn and Cd 1.6 to 3.2 eV too high.", "Energies are from the Fermi level, and states are counted down to −12 eV, or −17 for Zn 3d. A shell may have gaps between its marks, so its centre is a mean and needn't be a level. Weight in a distant band can pull a mark far out, and the centre too.", "Densities of states are of both spins, and are converged to about 5%, except beside narrow peaks and in dips. Those at the Fermi level are averaged over about 0.1 eV, so beside a steep edge they take in its tail.", "These states are calculated without spin–orbit coupling, which would split Pt 5d."], "caution": "Some of these results are doubtful; see the notes after them.", "values": {"filled_shells": {"Ni 3d": {"electrons_per_atom": 9.1, "centre_eV": -1.8, "lower_mark_eV": -3.4, "upper_mark_eV": -1.0}, "Pt 5d": {"electrons_per_atom": 9.3, "centre_eV": -3.54, "lower_mark_eV": -6.5, "upper_mark_eV": -1.5}, "Zn 3d": {"electrons_per_atom": 10.0, "centre_eV": -7.45, "lower_mark_eV": -7.9, "upper_mark_eV": -6.7}}, "states_at_the_fermi_level_per_eV_per_atom": 0.28, "mean_states_per_eV_per_atom_in_ranges_from_the_fermi_level": {"−1.5 to 0 eV": 1.18, "−0.3 to 0 eV": 0.28, "0 to 0.3 eV": 0.38, "0 to 1.5 eV": 0.33}, "shares_at_the_fermi_level_percent": {"Ni 3d": 50, "Pt 5d": 5, "Zn 3d": 2, "the rest": 44}, "states_at_the_fermi_level_per_eV_per_atom_of_its_element": {"Ni 3d": 0.34, "Pt 5d": 0.14, "Zn 3d": 0.009}}, "structure": {"cell": {"a": 2.76, "c": 15.902}, "sites": [["Ni", "2g", 0, 0, 0.212], ["Ni", "2g", 0, 0, 0.404], ["Pt", "1a", 0, 0, 0], ["Zn", "1d", 0.5, 0.5, 0.5], ["Zn", "2h", 0.5, 0.5, 0.1137], ["Zn", "2h", 0.5, 0.5, 0.3076]], "relaxed_in": "r²SCAN", "starting_structure": "a calculated one from the Alexandria database"}, "ground_state": {"method": "r²SCAN", "program": "our DFT code", "energy_above_hull_meV_per_atom": 17, "magnetic_order": "none"}, "notes_on_the_results": {"notes": ["Within 1.5 eV of the Fermi level the density of states, per eV and atom and averaged over about 0.1 eV, is highest (3.14) at −1.20 eV. It stays above half of that from −1.78 to −1.02 eV, which reaches beyond those 1.5 eV. Within 1.5 eV of the Fermi level it is lowest (0.27) at −0.05 eV.", "The rest of the states lies in shells that aren't named, such as most elements' outer s, or in no orbital, as between the atoms. At the Fermi level it is so large that the named shells are a poor description. Most metals' empty p shells aren't projected on, so their neighbours' counts and shares take in part of that weight."]}, "run_times": {"this_property": ["Our DFT code, r²SCAN single point with density of states (10 atoms, 507 k-points, 2,880-point k-mesh for the density of states): 19 s on 16 vCPUs (AMD EPYC)."]}}